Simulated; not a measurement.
{"formula": "KCrO3(IO3)", "space_group": "P2_1/c", "property": "spin–orbit splittings at the band edges", "method": {"name": "r²SCAN with spin–orbit coupling", "program": "dft", "known_error": "In our tests on 11 semiconductors with no atom heavier than tellurium, r²SCAN's split-off energies were typically 5% under the measured ones (in Carrier and Wei, arXiv:cond-mat/0403409), while its gaps are usually too narrow, and its spin splittings have had only one test against measurement (Sakano et al., arXiv:1205.3005)."}, "notes": ["The bands, and so the gap, were made self-consistent with spin–orbit coupling, with no atom moved.", "The crystal has an inversion, which with time reversal keeps every level twofold, so no band's spins are split.", "Coordinates of k are in the reciprocal axes of the conventional cell.", "The remaining notes are on the crystal's structure and ground state.", "In a chromate or an alkali metal's vanadate, the gap in r²SCAN+rVV10 can be too wide, as four were by 15 to 23% in our tests."], "structure": {"cell": {"a": 8.964, "b": 4.61, "c": 13.905, "beta": 106.79}, "sites": [["K", "4e", 0.0918, 0.092, 0.1667], ["Cr", "4e", 0.2215, 0.527, 0.9747], ["I", "4e", 0.4296, 0.6499, 0.3375], ["O", "4e", 0.1216, 0.0948, 0.3675], ["O", "4e", 0.1161, 0.756, 0.5163], ["O", "4e", 0.2354, 0.5863, 0.2625], ["O", "4e", 0.2871, 0.2319, 0.554], ["O", "4e", 0.3841, 0.7262, 0.9585], ["O", "4e", 0.4511, 0.0152, 0.2927]], "relaxed_in": "r²SCAN+rVV10", "starting_structure": "a calculated one from the Materials Project"}, "values": {"r²SCAN_gap_without_the_coupling_eV": 2.99, "r²SCAN_gap_with_the_coupling_eV": 2.98, "valence_top_at": "near k = (0.5, 0.25, 0)", "conduction_bottom_at": "near k = (0.17, 0, 0.08)", "valence_spin_splitting_meV": 0, "valence_spin_splitting_coefficient_α_eV_Å": 0, "conduction_spin_splitting_meV": 0, "conduction_spin_splitting_coefficient_α_eV_Å": 0}, "ground_state": {"method": "r²SCAN+rVV10", "program": "dft", "energy_above_hull_meV_per_atom": 4, "magnetic_order": "none"}, "notes_on_the_results": {"notes": ["Without the coupling, neither edge is a threefold level that lies clear of the other bands, so no split-off energy is given."]}, "run_times": {"this_property": ["r²SCAN single point (36 atoms, 18 k-points): 33 s on 4 vCPUs (Intel Xeon).", "r²SCAN single point (36 atoms, 80 k-points): 13 s on 16 vCPUs (AMD EPYC).", "r²SCAN single point with band energies, 2 runs (36 atoms, 18 k-points): 12 s (bands at 24 k-points) and 22 s (bands at 74 k-points) on 16 vCPUs (AMD EPYC).", "r²SCAN+SOC single point with band energies (36 atoms, 18 k-points, with a search for the band edges over many further k-points): 43 s on 16 vCPUs (Intel Xeon).", "Together these used 26 vCPU-minutes."]}}